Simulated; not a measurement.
{"formula": "Ba3CdSb2O9", "space_group": "P-3m1", "property": "effective masses", "method": {"name": "r²SCAN without spin–orbit coupling or phonons, as the bare bands' conductivity masses, averaged over each edge's carriers at 300 K", "program": "The DFT code and BoltzTraP2 26.3.1"}, "notes": ["A carrier's mass is the harmonic mean over directions.", "The distance to the next band is the least at one k-point, among the states within 0.1 eV of the edge.", "Spin–orbit coupling on its heavy atoms can change the masses markedly.", "The remaining notes are on the crystal's structure and ground state.", "The gap of an oxide of Zn, Cd, In or tetravalent Sn in r²SCAN is often half the real one."], "caution": "Some of these results are doubtful; see the notes after them.", "values": {"electron_mass_mₑ": 0.22, "electron_masses_by_direction_mₑ": {"in the ab plane": 0.21, "along c": 0.24}, "electron_density_of_states_mass_mₑ": 0.22, "effective_density_of_conduction_states_at_300_K_per_cm3": 2.5e+18, "conduction_bottom_at": "Γ", "distance_to_the_next_conduction_band_eV": 4.31, "hole_mass_mₑ": 2.3, "hole_masses_by_direction_mₑ": {"in the ab plane": 1.9, "along c": 4.6}, "hole_density_of_states_mass_mₑ": 6.3, "effective_density_of_valence_states_at_300_K_per_cm3": 4e+20, "valence_top_at": "A", "distance_to_the_next_valence_band_eV": 0.0}, "structure": {"cell": {"a": 5.874, "c": 7.263}, "sites": [["Ba", "1a", 0, 0, 0], ["Ba", "2d", "1/3", "2/3", 0.3436], ["Cd", "1b", 0, 0, 0.5], ["Sb", "2d", "1/3", "2/3", 0.8351], ["O", "3e", 0.5, 0, 0], ["O", "6i", 0.175, 0.825, 0.6869]], "relaxed_in": "r²SCAN", "starting_structure": "a calculated one, made by putting other elements into a structure from the Materials Project or the Crystallography Open Database and relaxing it with the learned potential PET-OMat"}, "ground_state": {"method": "r²SCAN", "program": "dft", "energy_above_hull_meV_per_atom": 7, "magnetic_order": "none"}, "notes_on_the_results": {"notes": ["Two bands meet at the valence top, to within 5 meV.", "The gap of these bands, 1.05 eV, is well under HSE06's with spin–orbit coupling, 1.92, so a light band's mass is probably too light.", "The remaining notes are on the crystal's structure and ground state.", "The crystal lies 7 meV per atom above another structure of this formula, one built by analogy with a form of Ba₃MnSb₂O₉, in space group C2/c."], "on_the_method": {"known_error": "These bands' gap is far from HSE06's, which our tests don't cover, and a light band's mass can then be off by a factor of two or more."}}, "run_times": {"this_property": ["r²SCAN single point with band energies (15 atoms, 4×4×4 k-mesh, bands at 38 k-points): 24 s on 4 vCPUs (Intel Xeon).", "r²SCAN single point with band energies, 5 runs (15 atoms, 4×4×4 k-mesh): from 9 s (bands at 229 k-points) to 25 s (bands at 320 k-points) on 16 vCPUs (Intel Xeon), summing to 75 s.", "BoltzTraP2, band interpolation and Boltzmann transport (15 atoms, 8 bands, 620 irreducible k-points): 19 s on 4 vCPUs (AMD EPYC).", "Together these used 23 vCPU-minutes."]}}